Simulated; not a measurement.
{"series": "Guests on sites of Ru at the I1 stacking fault on (0 0 0 1) in hcp Ru", "what_changes": "the guest", "about": "These values are gathered from the members' own records, and the series may have further members that aren't given here. A pair of members is compared in the methods that have both. The methods disagree on it if two put it in opposite orders, each by more than any stated margin, and it's otherwise too close to tell if one is within that margin. Signs are counted likewise. A percentage is null where the mean size is within the margin. Agreement between methods doesn't show that they're right.", "quantities": [{"quantity": "the segregation energy on the site nearest the fault's middle, in eV", "methods_and_checks": [{"for": ["a vacancy of Ru"], "about": "Each energy is against a site far from the fault, and is negative where the fault binds the guest. r²SCAN relaxed a member in the DFT code, with plane waves and PAW, and any other functional is a single point on that structure, scaled to its own volume but for HSE06 and TASK. These segregation energies haven't been checked against measurements."}, {"for": ["Li on a site of Ru", "Be on a site of Ru", "Mg on a site of Ru", "Al on a site of Ru", "Si on a site of Ru", "P on a site of Ru", "S on a site of Ru", "Ca on a site of Ru", "Sc on a site of Ru", "Ti on a site of Ru", "V on a site of Ru", "Cr on a site of Ru", "Mn on a site of Ru", "Co on a site of Ru", "Ni on a site of Ru", "Cu on a site of Ru", "Zn on a site of Ru", "Ga on a site of Ru", "Ge on a site of Ru", "As on a site of Ru", "Se on a site of Ru", "Y on a site of Ru", "Zr on a site of Ru", "Nb on a site of Ru", "Mo on a site of Ru", "Rh on a site of Ru", "Pd on a site of Ru", "Ag on a site of Ru", "Cd on a site of Ru", "In on a site of Ru", "Sn on a site of Ru", "Sb on a site of Ru", "Te on a site of Ru", "Hf on a site of Ru", "Ta on a site of Ru", "W on a site of Ru", "Re on a site of Ru", "Os on a site of Ru", "Ir on a site of Ru", "Pt on a site of Ru", "Pb on a site of Ru"], "about": "Each energy is against a site far from the fault, and is negative where the fault binds the guest. r²SCAN relaxed a member in the DFT code, with plane waves and PAW, and any other functional is a single point on that structure, scaled to its own volume but for HSE06 and TASK. No segregation energy has been checked directly. The changes that they imply in an intrinsic fault's energy missed their check against four measured alloys of Cu and Ag, with 5 to 10% of solute: all fell, as measured, but the median error was 75% (8 mJ/m²), and the three of Cu fell too far."}], "members": [{"member": "a vacancy of Ru", "note": "The two farthest sites differ by 0.058 eV, or 35% of the largest energy near the fault, so the reference is that uncertain.", "r2SCAN": -0.145, "PBEsol": -0.142, "RPBE": -0.14}, {"member": "Li on a site of Ru", "note": "The two farthest sites differ by 0.063 eV, or 29% of the largest energy near the fault, so the reference is that uncertain.", "r2SCAN": -0.211, "PBEsol": -0.204, "RPBE": -0.204}, {"member": "Be on a site of Ru", "note": "The two farthest sites differ by 0.040 eV, or 24% of the largest energy near the fault, so the reference is that uncertain.", "r2SCAN": -0.129, "PBEsol": -0.129, "RPBE": -0.118}, {"member": "Mg on a site of Ru", "note": "The two farthest sites differ by 0.068 eV, or 19% of the largest energy near the fault, so the reference is that uncertain.", "r2SCAN": -0.353, "PBEsol": -0.349, "RPBE": -0.341}, {"member": "Al on a site of Ru", "note": "The two farthest sites differ by 0.042 eV, or 17% of the largest energy near the fault, so the reference is that uncertain.", "r2SCAN": -0.253, "PBEsol": -0.255, "RPBE": -0.239}, {"member": "Si on a site of Ru", "r2SCAN": -0.2, "PBEsol": -0.205, "RPBE": -0.19}, {"member": "P on a site of Ru", "r2SCAN": -0.263, "PBEsol": -0.242, "RPBE": -0.239}, {"member": "S on a site of Ru", "note": "The guest lies 0.5 Å off its site at the reference, and not every direction was tried at each site. ", "r2SCAN": -0.398, "PBEsol": -0.339, "RPBE": -0.346}, {"member": "Ca on a site of Ru", "note": "The two farthest sites differ by 0.082 eV, or 13% of the largest energy near the fault, so the reference is that uncertain.", "r2SCAN": -0.635, "PBEsol": -0.592, "RPBE": -0.602}, {"member": "Sc on a site of Ru", "note": "The two farthest sites differ by 0.035 eV, or 9% of the largest energy near the fault, so the reference is that uncertain.", "r2SCAN": -0.381, "PBEsol": -0.361, "RPBE": -0.36}, {"member": "Ti on a site of Ru", "r2SCAN": -0.166, "PBEsol": -0.157, "RPBE": -0.155}, {"member": "V on a site of Ru", "note": "The two farthest sites differ by 0.031 eV, or 100% of the largest energy near the fault, so the reference is that uncertain.", "r2SCAN": -0.027, "PBEsol": -0.02, "RPBE": -0.022}, {"member": "Cr on a site of Ru", "note": "In PBEsol the largest moments at the main sites are 0, 0 and 0 μB, unlike r²SCAN's, so its energies are of another magnetic state. In RPBE the largest moments at the main sites are 0, 1.28 and 0.24 μB, unlike r²SCAN's, so its energies are of another magnetic state.", "r2SCAN": -0.063, "PBEsol": 0.087, "RPBE": 0.054}, {"member": "Mn on a site of Ru", "note": "In PBEsol the largest moments at the main sites are 1.31, 2.19 and 1.93 μB, unlike r²SCAN's, so its energies are of another magnetic state.", "r2SCAN": -0.188, "PBEsol": 0.01, "RPBE": -0.093}, {"member": "Co on a site of Ru", "note": "The two farthest sites differ by 0.022 eV, or 27% of the largest energy near the fault, so the reference is that uncertain. In PBEsol the largest moments at the main sites are 0, 0 and 0 μB, unlike r²SCAN's, so its energies are of another magnetic state. In RPBE the largest moments at the main sites are 0.49, 0.95 and 0.81 μB, unlike r²SCAN's, so its energies are of another magnetic state.", "r2SCAN": -0.081, "PBEsol": -0.032, "RPBE": -0.052}, {"member": "Ni on a site of Ru", "note": "The two farthest sites differ by 0.043 eV, or 28% of the largest energy near the fault, so the reference is that uncertain.", "r2SCAN": -0.154, "PBEsol": -0.143, "RPBE": -0.147}, {"member": "Cu on a site of Ru", "note": "The two farthest sites differ by 0.064 eV, or 25% of the largest energy near the fault, so the reference is that uncertain.", "r2SCAN": -0.255, "PBEsol": -0.244, "RPBE": -0.247}, {"member": "Zn on a site of Ru", "note": "The two farthest sites differ by 0.066 eV, or 22% of the largest energy near the fault, so the reference is that uncertain.", "r2SCAN": -0.304, "PBEsol": -0.296, "RPBE": -0.297}, {"member": "Ga on a site of Ru", "note": "The two farthest sites differ by 0.053 eV, or 17% of the largest energy near the fault, so the reference is that uncertain.", "r2SCAN": -0.31, "PBEsol": -0.305, "RPBE": -0.3}, {"member": "Ge on a site of Ru", "note": "The two farthest sites differ by 0.039 eV, or 12% of the largest energy near the fault, so the reference is that uncertain.", "r2SCAN": -0.323, "PBEsol": -0.313, "RPBE": -0.305}, {"member": "As on a site of Ru", "note": "The two farthest sites differ by 0.032 eV, or 8% of the largest energy near the fault, so the reference is that uncertain.", "r2SCAN": -0.383, "PBEsol": -0.357, "RPBE": -0.354}, {"member": "Se on a site of Ru", "note": "The two farthest sites differ by 0.038 eV, or 8% of the largest energy near the fault, so the reference is that uncertain.", "r2SCAN": -0.501, "PBEsol": -0.443, "RPBE": -0.446}, {"member": "Y on a site of Ru", "note": "The two farthest sites differ by 0.058 eV, or 9% of the largest energy near the fault, so the reference is that uncertain.", "r2SCAN": -0.661, "PBEsol": -0.616, "RPBE": -0.611}, {"member": "Zr on a site of Ru", "r2SCAN": -0.398, "PBEsol": -0.375, "RPBE": -0.361}, {"member": "Nb on a site of Ru", "r2SCAN": -0.179, "PBEsol": -0.169, "RPBE": -0.155}, {"member": "Mo on a site of Ru", "note": "The two farthest sites differ by 0.025 eV, or 78% of the largest energy near the fault, so the reference is that uncertain.", "r2SCAN": -0.032, "PBEsol": -0.032, "RPBE": -0.023}, {"member": "Rh on a site of Ru", "note": "The two farthest sites differ by 0.030 eV, or 25% of the largest energy near the fault, so the reference is that uncertain.", "r2SCAN": -0.119, "PBEsol": -0.107, "RPBE": -0.109}, {"member": "Pd on a site of Ru", "note": "The two farthest sites differ by 0.062 eV, or 21% of the largest energy near the fault, so the reference is that uncertain.", "r2SCAN": -0.293, "PBEsol": -0.269, "RPBE": -0.272}, {"member": "Ag on a site of Ru", "note": "The two farthest sites differ by 0.089 eV, or 19% of the largest energy near the fault, so the reference is that uncertain.", "r2SCAN": -0.463, "PBEsol": -0.43, "RPBE": -0.434}, {"member": "Cd on a site of Ru", "note": "The two farthest sites differ by 0.095 eV, or 18% of the largest energy near the fault, so the reference is that uncertain.", "r2SCAN": -0.54, "PBEsol": -0.51, "RPBE": -0.509}, {"member": "In on a site of Ru", "note": "The two farthest sites differ by 0.084 eV, or 15% of the largest energy near the fault, so the reference is that uncertain.", "r2SCAN": -0.55, "PBEsol": -0.526, "RPBE": -0.518}, {"member": "Sn on a site of Ru", "note": "The two farthest sites differ by 0.068 eV, or 13% of the largest energy near the fault, so the reference is that uncertain.", "r2SCAN": -0.539, "PBEsol": -0.518, "RPBE": -0.504}, {"member": "Sb on a site of Ru", "note": "The two farthest sites differ by 0.053 eV, or 10% of the largest energy near the fault, so the reference is that uncertain.", "r2SCAN": -0.541, "PBEsol": -0.517, "RPBE": -0.502}, {"member": "Te on a site of Ru", "note": "The two farthest sites differ by 0.043 eV, or 7% of the largest energy near the fault, so the reference is that uncertain.", "r2SCAN": -0.583, "PBEsol": -0.546, "RPBE": -0.537}, {"member": "Hf on a site of Ru", "r2SCAN": -0.384, "PBEsol": -0.372, "RPBE": -0.362}, {"member": "Ta on a site of Ru", "r2SCAN": -0.2, "PBEsol": -0.197, "RPBE": -0.182}, {"member": "W on a site of Ru", "note": "The two farthest sites differ by 0.029 eV, or 49% of the largest energy near the fault, so the reference is that uncertain.", "r2SCAN": -0.059, "PBEsol": -0.062, "RPBE": -0.048}, {"member": "Re on a site of Ru", "note": "The two farthest sites differ by 0.027 eV, or 104% of the largest energy near the fault, so the reference is that uncertain.", "r2SCAN": 0.019, "PBEsol": 0.012, "RPBE": 0.021}, {"member": "Os on a site of Ru", "r2SCAN": 0.014, "PBEsol": 0.009, "RPBE": 0.016}, {"member": "Ir on a site of Ru", "r2SCAN": -0.085, "PBEsol": -0.079, "RPBE": -0.074}, {"member": "Pt on a site of Ru", "note": "The two farthest sites differ by 0.050 eV, or 19% of the largest energy near the fault, so the reference is that uncertain.", "r2SCAN": -0.262, "PBEsol": -0.241, "RPBE": -0.239}, {"member": "Pb on a site of Ru", "note": "The two farthest sites differ by 0.089 eV, or 13% of the largest energy near the fault, so the reference is that uncertain.", "r2SCAN": -0.7, "PBEsol": -0.662, "RPBE": -0.651}], "agreement": {"margin": 0.01, "all methods": {"on_each_member's_sign": {"agree": 39, "disagree": 1, "too_close_to_tell": 2}, "on_each_pair's_order": {"agree": 802, "disagree": 18, "too_close_to_tell": 41}}, "PBEsol against r2SCAN": {"on_each_member's_sign": {"agree": 39, "disagree": 1, "too_close_to_tell": 2}, "on_each_pair's_order": {"agree": 809, "disagree": 18, "too_close_to_tell": 34}, "mean_difference": 0.0248, "mean_absolute_difference_as_percent_of_the_mean_size": 8.8, "mean_absolute_difference_in_changes_between_members_as_percent_of_their_mean_size": 14.3}, "RPBE against r2SCAN": {"on_each_member's_sign": {"agree": 41, "disagree": 1}, "on_each_pair's_order": {"agree": 814, "disagree": 11, "too_close_to_tell": 36}, "mean_difference": 0.0257, "mean_absolute_difference_as_percent_of_the_mean_size": 8.8, "mean_absolute_difference_in_changes_between_members_as_percent_of_their_mean_size": 10.3}}}, {"quantity": "the segregation energy on the next site, 2.2 Å from the fault's middle, in eV", "methods_and_checks": [{"for": ["a vacancy of Ru"], "about": "Each energy is against a site far from the fault, and is negative where the fault binds the guest. r²SCAN relaxed a member in the DFT code, with plane waves and PAW, and any other functional is a single point on that structure, scaled to its own volume but for HSE06 and TASK. These segregation energies haven't been checked against measurements."}, {"for": ["Li on a site of Ru", "Be on a site of Ru", "Mg on a site of Ru", "Al on a site of Ru", "Si on a site of Ru", "P on a site of Ru", "S on a site of Ru", "Ca on a site of Ru", "Sc on a site of Ru", "Ti on a site of Ru", "V on a site of Ru", "Cr on a site of Ru", "Mn on a site of Ru", "Co on a site of Ru", "Ni on a site of Ru", "Cu on a site of Ru", "Zn on a site of Ru", "Ga on a site of Ru", "Ge on a site of Ru", "As on a site of Ru", "Se on a site of Ru", "Y on a site of Ru", "Zr on a site of Ru", "Nb on a site of Ru", "Mo on a site of Ru", "Rh on a site of Ru", "Pd on a site of Ru", "Ag on a site of Ru", "Cd on a site of Ru", "In on a site of Ru", "Sn on a site of Ru", "Sb on a site of Ru", "Te on a site of Ru", "Hf on a site of Ru", "Ta on a site of Ru", "W on a site of Ru", "Re on a site of Ru", "Os on a site of Ru", "Ir on a site of Ru", "Pt on a site of Ru", "Pb on a site of Ru"], "about": "Each energy is against a site far from the fault, and is negative where the fault binds the guest. r²SCAN relaxed a member in the DFT code, with plane waves and PAW, and any other functional is a single point on that structure, scaled to its own volume but for HSE06 and TASK. No segregation energy has been checked directly. The changes that they imply in an intrinsic fault's energy missed their check against four measured alloys of Cu and Ag, with 5 to 10% of solute: all fell, as measured, but the median error was 75% (8 mJ/m²), and the three of Cu fell too far."}], "members": [{"member": "a vacancy of Ru", "note": "The two farthest sites differ by 0.058 eV, or 35% of the largest energy near the fault, so the reference is that uncertain.", "r2SCAN": -0.164, "PBEsol": -0.158, "RPBE": -0.154}, {"member": "Li on a site of Ru", "note": "The two farthest sites differ by 0.063 eV, or 29% of the largest energy near the fault, so the reference is that uncertain.", "r2SCAN": -0.214, "PBEsol": -0.202, "RPBE": -0.199}, {"member": "Be on a site of Ru", "note": "The two farthest sites differ by 0.040 eV, or 24% of the largest energy near the fault, so the reference is that uncertain.", "r2SCAN": -0.164, "PBEsol": -0.162, "RPBE": -0.149}, {"member": "Mg on a site of Ru", "note": "The two farthest sites differ by 0.068 eV, or 19% of the largest energy near the fault, so the reference is that uncertain.", "r2SCAN": -0.287, "PBEsol": -0.275, "RPBE": -0.269}, {"member": "Al on a site of Ru", "note": "The two farthest sites differ by 0.042 eV, or 17% of the largest energy near the fault, so the reference is that uncertain.", "r2SCAN": -0.231, "PBEsol": -0.227, "RPBE": -0.214}, {"member": "Si on a site of Ru", "r2SCAN": -0.204, "PBEsol": -0.204, "RPBE": -0.189}, {"member": "P on a site of Ru", "r2SCAN": -0.225, "PBEsol": -0.216, "RPBE": -0.206}, {"member": "S on a site of Ru", "note": "The guest lies 0.5 Å off its site at the reference, and not every direction was tried at each site. ", "r2SCAN": -0.281, "PBEsol": -0.261, "RPBE": -0.249}, {"member": "Ca on a site of Ru", "note": "The two farthest sites differ by 0.082 eV, or 13% of the largest energy near the fault, so the reference is that uncertain.", "r2SCAN": -0.433, "PBEsol": -0.397, "RPBE": -0.4}, {"member": "Sc on a site of Ru", "note": "The two farthest sites differ by 0.035 eV, or 9% of the largest energy near the fault, so the reference is that uncertain.", "r2SCAN": -0.251, "PBEsol": -0.23, "RPBE": -0.232}, {"member": "Ti on a site of Ru", "r2SCAN": -0.103, "PBEsol": -0.095, "RPBE": -0.096}, {"member": "V on a site of Ru", "note": "The two farthest sites differ by 0.031 eV, or 100% of the largest energy near the fault, so the reference is that uncertain.", "r2SCAN": -0.026, "PBEsol": -0.025, "RPBE": -0.026}, {"member": "Cr on a site of Ru", "note": "In PBEsol the largest moments at the main sites are 0, 0 and 0 μB, unlike r²SCAN's, so its energies are of another magnetic state. In RPBE the largest moments at the main sites are 0, 1.28 and 0.24 μB, unlike r²SCAN's, so its energies are of another magnetic state.", "r2SCAN": -0.035, "PBEsol": 0.02, "RPBE": 0.016}, {"member": "Mn on a site of Ru", "note": "In PBEsol the largest moments at the main sites are 1.31, 2.19 and 1.93 μB, unlike r²SCAN's, so its energies are of another magnetic state.", "r2SCAN": -0.108, "PBEsol": 0.025, "RPBE": -0.04}, {"member": "Co on a site of Ru", "note": "The two farthest sites differ by 0.022 eV, or 27% of the largest energy near the fault, so the reference is that uncertain. In PBEsol the largest moments at the main sites are 0, 0 and 0 μB, unlike r²SCAN's, so its energies are of another magnetic state. In RPBE the largest moments at the main sites are 0.49, 0.95 and 0.81 μB, unlike r²SCAN's, so its energies are of another magnetic state.", "r2SCAN": -0.068, "PBEsol": -0.042, "RPBE": -0.046}, {"member": "Ni on a site of Ru", "note": "The two farthest sites differ by 0.043 eV, or 28% of the largest energy near the fault, so the reference is that uncertain.", "r2SCAN": -0.109, "PBEsol": -0.107, "RPBE": -0.104}, {"member": "Cu on a site of Ru", "note": "The two farthest sites differ by 0.064 eV, or 25% of the largest energy near the fault, so the reference is that uncertain.", "r2SCAN": -0.191, "PBEsol": -0.185, "RPBE": -0.182}, {"member": "Zn on a site of Ru", "note": "The two farthest sites differ by 0.066 eV, or 22% of the largest energy near the fault, so the reference is that uncertain.", "r2SCAN": -0.25, "PBEsol": -0.241, "RPBE": -0.236}, {"member": "Ga on a site of Ru", "note": "The two farthest sites differ by 0.053 eV, or 17% of the largest energy near the fault, so the reference is that uncertain.", "r2SCAN": -0.262, "PBEsol": -0.255, "RPBE": -0.246}, {"member": "Ge on a site of Ru", "note": "The two farthest sites differ by 0.039 eV, or 12% of the largest energy near the fault, so the reference is that uncertain.", "r2SCAN": -0.271, "PBEsol": -0.263, "RPBE": -0.252}, {"member": "As on a site of Ru", "note": "The two farthest sites differ by 0.032 eV, or 8% of the largest energy near the fault, so the reference is that uncertain.", "r2SCAN": -0.299, "PBEsol": -0.285, "RPBE": -0.275}, {"member": "Se on a site of Ru", "note": "The two farthest sites differ by 0.038 eV, or 8% of the largest energy near the fault, so the reference is that uncertain.", "r2SCAN": -0.355, "PBEsol": -0.326, "RPBE": -0.322}, {"member": "Y on a site of Ru", "note": "The two farthest sites differ by 0.058 eV, or 9% of the largest energy near the fault, so the reference is that uncertain.", "r2SCAN": -0.396, "PBEsol": -0.364, "RPBE": -0.36}, {"member": "Zr on a site of Ru", "r2SCAN": -0.214, "PBEsol": -0.197, "RPBE": -0.193}, {"member": "Nb on a site of Ru", "r2SCAN": -0.084, "PBEsol": -0.078, "RPBE": -0.075}, {"member": "Mo on a site of Ru", "note": "The two farthest sites differ by 0.025 eV, or 78% of the largest energy near the fault, so the reference is that uncertain.", "r2SCAN": -0.017, "PBEsol": -0.016, "RPBE": -0.015}, {"member": "Rh on a site of Ru", "note": "The two farthest sites differ by 0.030 eV, or 25% of the largest energy near the fault, so the reference is that uncertain.", "r2SCAN": -0.048, "PBEsol": -0.045, "RPBE": -0.045}, {"member": "Pd on a site of Ru", "note": "The two farthest sites differ by 0.062 eV, or 21% of the largest energy near the fault, so the reference is that uncertain.", "r2SCAN": -0.15, "PBEsol": -0.137, "RPBE": -0.139}, {"member": "Ag on a site of Ru", "note": "The two farthest sites differ by 0.089 eV, or 19% of the largest energy near the fault, so the reference is that uncertain.", "r2SCAN": -0.281, "PBEsol": -0.258, "RPBE": -0.261}, {"member": "Cd on a site of Ru", "note": "The two farthest sites differ by 0.095 eV, or 18% of the largest energy near the fault, so the reference is that uncertain.", "r2SCAN": -0.357, "PBEsol": -0.334, "RPBE": -0.332}, {"member": "In on a site of Ru", "note": "The two farthest sites differ by 0.084 eV, or 15% of the largest energy near the fault, so the reference is that uncertain.", "r2SCAN": -0.374, "PBEsol": -0.356, "RPBE": -0.346}, {"member": "Sn on a site of Ru", "note": "The two farthest sites differ by 0.068 eV, or 13% of the largest energy near the fault, so the reference is that uncertain.", "r2SCAN": -0.372, "PBEsol": -0.359, "RPBE": -0.344}, {"member": "Sb on a site of Ru", "note": "The two farthest sites differ by 0.053 eV, or 10% of the largest energy near the fault, so the reference is that uncertain.", "r2SCAN": -0.374, "PBEsol": -0.36, "RPBE": -0.344}, {"member": "Te on a site of Ru", "note": "The two farthest sites differ by 0.043 eV, or 7% of the largest energy near the fault, so the reference is that uncertain.", "r2SCAN": -0.389, "PBEsol": -0.371, "RPBE": -0.358}, {"member": "Hf on a site of Ru", "r2SCAN": -0.208, "PBEsol": -0.195, "RPBE": -0.194}, {"member": "Ta on a site of Ru", "r2SCAN": -0.093, "PBEsol": -0.09, "RPBE": -0.086}, {"member": "W on a site of Ru", "note": "The two farthest sites differ by 0.029 eV, or 49% of the largest energy near the fault, so the reference is that uncertain.", "r2SCAN": -0.026, "PBEsol": -0.026, "RPBE": -0.023}, {"member": "Re on a site of Ru", "note": "The two farthest sites differ by 0.027 eV, or 104% of the largest energy near the fault, so the reference is that uncertain.", "r2SCAN": 0.004, "PBEsol": 0.003, "RPBE": 0.004}, {"member": "Os on a site of Ru", "r2SCAN": 0.007, "PBEsol": 0.006, "RPBE": 0.007}, {"member": "Ir on a site of Ru", "r2SCAN": -0.024, "PBEsol": -0.024, "RPBE": -0.022}, {"member": "Pt on a site of Ru", "note": "The two farthest sites differ by 0.050 eV, or 19% of the largest energy near the fault, so the reference is that uncertain.", "r2SCAN": -0.11, "PBEsol": -0.101, "RPBE": -0.101}, {"member": "Pb on a site of Ru", "note": "The two farthest sites differ by 0.089 eV, or 13% of the largest energy near the fault, so the reference is that uncertain.", "r2SCAN": -0.444, "PBEsol": -0.423, "RPBE": -0.409}], "agreement": {"margin": 0.01, "all methods": {"on_each_member's_sign": {"agree": 38, "disagree": 2, "too_close_to_tell": 2}, "on_each_pair's_order": {"agree": 795, "disagree": 14, "too_close_to_tell": 52}}, "PBEsol against r2SCAN": {"on_each_member's_sign": {"agree": 38, "disagree": 2, "too_close_to_tell": 2}, "on_each_pair's_order": {"agree": 800, "disagree": 14, "too_close_to_tell": 47}, "mean_difference": 0.0154, "mean_absolute_difference_as_percent_of_the_mean_size": 7.6, "mean_absolute_difference_in_changes_between_members_as_percent_of_their_mean_size": 11.5}, "RPBE against r2SCAN": {"on_each_member's_sign": {"agree": 39, "disagree": 1, "too_close_to_tell": 2}, "on_each_pair's_order": {"agree": 808, "disagree": 5, "too_close_to_tell": 48}, "mean_difference": 0.0185, "mean_absolute_difference_as_percent_of_the_mean_size": 9.1, "mean_absolute_difference_in_changes_between_members_as_percent_of_their_mean_size": 10.0}}}]}